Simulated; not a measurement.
{"formula": "Cu2ZnGeS4", "space_group": "I-4", "property": "point defect", "of": {"defect": "Cu vacancy", "site": ["Cu", "2c", 0, 0.5, 0.25]}, "method": {"name": "DD-RSH-CAM supercell at one k-point, with the atoms held where r²SCAN left them after a search in PBEsol, and corrected for its size", "program": "VASP 6.6.1, with our DFT code for the band gap and the permittivities, and pydefect 0.10.1 for the correction", "known_error": "This sort of defect wasn't checked systematically, but donors' levels deeper than 0.1 eV were 0.4 eV from measured ones on average, and anion vacancies' 0.2 eV."}, "notes": ["A shallow level's depth isn't the hybrid's own, since the model takes its mass and permittivity from the study in r²SCAN.", "The remaining notes are on the crystal's structure and ground state.", "r²SCAN puts Cu's and Ag's filled d levels too high, so such a compound's gap is typically 0.6 to 1.1 eV too narrow, and can close."], "caution": "Some of these results are doubtful; see the notes after them.", "structure": {"cell": {"a": 5.308, "c": 10.526}, "sites": [["Cu", "2a", 0, 0, 0], ["Cu", "2c", 0, 0.5, 0.25], ["Zn", "2b", 0, 0, 0.5], ["Ge", "2d", 0, 0.5, 0.75], ["S", "8g", 0.2423, 0.2501, 0.8729]], "relaxed_in": "r²SCAN", "starting_structure": "a calculated one from the Materials Cloud three-dimensional crystals database, as copied in the data set Massive Atomic Diversity"}, "values": {"host_band_gap_eV": 2.42, "stable_charges": [0, -1], "transition_levels": [{"charges": "0/-1", "above_valence_band_eV": 0.07, "below_conduction_band_eV": 2.35, "kind": "shallow acceptor"}]}, "ground_state": {"method": "r²SCAN", "program": "our DFT code", "energy_above_hull_meV_per_atom": 0, "magnetic_order": "none"}, "notes_on_the_results": {"notes": ["Charges from +1 to −1 were calculated, in a supercell of 48 atoms whose images lie 9.9 Å apart. There, at one mean-value k-point, away from Γ, VASP relaxed seven defect structures with PBEsol, and then, with r²SCAN, the best at each charge that the defect held. A relaxation stops, often at its first step in the second functional, once it is predicted to gain under 4 meV more in the first or 8 meV in the second, and that gain is counted. One that runs out of steps may have up to 50 meV left. The size correction (after Kumagai and Oba) uses a static permittivity of 10.3 to 10.7 by axis. Of two sites it is on the one that is lowest at a charge of −1, by 0.05 eV in PBEsol. Its other charges were started only there, and on another site its levels may differ.", "VASP then ran DD-RSH-CAM on two of the defect's structures and on the perfect cell, with the atoms held. Those are the states that were stable in r²SCAN or might become so, and the hybrid hasn't tested any other charge. The valence-band top is the perfect cell's highest level, moved by r²SCAN's step from its k-point to the true top, and the gap of 2.4 eV is DD-RSH-CAM's by our DFT code. DD-RSH-CAM's share of exact exchange falls from 100% at short range to 12% at long range, which is the inverse of the crystal's electronic permittivity, and is half way between at 0.4 Å. In our tests DD-RSH-CAM gives Cu₂O its measured gap, but makes those of CuCl, CuBr and CuI 0.5 to 0.8 eV too wide.", "As the Fermi level rises through the gap, the defect's charge goes from 0 to −1. (0/−1) is shallow: no deeper state of its hole was found, and a hydrogen-like model with a calculated band mass of 0.58 free-electron masses binds it by roughly 0.073 eV. No positive state was found to be stable in the gap.", "Counting from the valence-band top, the study from r²SCAN's energies, in HSE06's gap of 1.9 eV, has (0/−1) shallow, about 0.073 eV from the valence-band top by a hydrogen-like model.", "At a charge of −1, its 4 nearest S (at first 2.30 Å away) move about 0.05 Å inwards.", "In DD-RSH-CAM some of the charge is in a band at a charge of 0, so that state is left out.", "These further numbers aren't settled. A state at a charge of 0 isn't counted, since some of the charge is in a band. If it is counted, then by DD-RSH-CAM's own states, at 0 and −1, (0/−1) lies 0.18 eV above the valence-band top. The energy of so spread a hole depends on the cell. At its one k-point, the perfect crystal's highest filled level lies 0.18 eV below the valence-band top, and the hole gains up to 0.23 eV by exchange with itself."]}, "run_times": {"this_property": ["Our DFT code, r²SCAN DFPT permittivity and Born charges with their ground state (8 atoms, 144 k-points, 9×9×9 k-mesh for the density and further k-points of its own for the field's response): 36 s on 16 vCPUs (AMD EPYC).", "Our DFT code, RPA@r²SCAN dielectric matrix at one q-point with its ground state (8 atoms, 4 k-points, 1,331 empty bands, 150 eV screening cutoff): 18 s on 16 vCPUs (AMD EPYC).", "Our DFT code, DD-RSH-CAM single point (8 atoms, 5×5×5 k-mesh): 50 s on 16 vCPUs (AMD EPYC).", "Our DFT code, DD-RSH-CAM's screened stand-in single point with band energies (8 atoms, 5×5×5 k-mesh, bands at 1 k-point): 72 s on 16 vCPUs (AMD EPYC).", "Our DFT code, r²SCAN single point (8 atoms, 75 k-points): 6 s on 4 vCPUs (AMD EPYC).", "Our DFT code, HSE06 single point with band energies (8 atoms, 5×5×5 k-mesh, bands at 1 k-point): 59 s on 16 vCPUs (AMD EPYC).", "Our DFT code, r²SCAN single point with band energies (8 atoms, 128 k-points, bands at 4 k-points): 8 s on 4 vCPUs (AMD EPYC).", "Our DFT code, r²SCAN DFPT Γ-point phonons, permittivity and Born charges with their ground state (8 atoms, 144 k-points, 9×9×9 k-mesh for the density and further k-points of its own for the field's response): 57 s on 16 vCPUs (AMD EPYC).", "pydefect, finite-size charge corrections, 7 runs: 2 to 3 s each on 4 vCPUs (AMD EPYC), summing to 20 s.", "Its runs, timed or not, include those on the perfect crystal, and the semilocal search for the defect's structures."]}}